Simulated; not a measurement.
{"formula": "Er2(SeO3)3", "space_group": "P-1", "property": "Bader charges", "method": {"name": "r²SCAN, with Bader's analysis of the density", "program": "our DFT code", "known_error": "In our tests on ten compounds of lanthanides with 4f in the core, our DFT code's charge on the lanthanide was 0.03 to 0.08 e higher than VASP's, and no other element's differed by more."}, "notes": ["Sites are numbered by element in the order of the structure's list, and are given only where an element's atoms differ by 0.05 e or more.", "A Bader charge is not an oxidation state: in a salt it's usually smaller, and in an alloy it also counts how the atoms share the space.", "Our own script averages the atoms' charges, and gives any maximum of the density on a bond between two like atoms of a non-metal or metalloid to those atoms.", "The remaining notes are on the crystal's structure and ground state.", "Er is calculated as trivalent, with its 4f electrons held in the core, so their moment and levels are left out. Its PAW file is pslibrary's, regenerated with an added f projector that was set by agreement with VASP.", "The gap in r²SCAN is usually too narrow, but the 4f levels that are left out, above all Pr's and Tb's, can really lie inside a wide gap, and make the real one narrower still."], "structure": {"cell": {"a": 6.954, "b": 8.012, "c": 8.899, "alpha": 71.43, "beta": 70.02, "gamma": 66.15}, "sites": [["Er", "2i", 0.1652, 0.2739, 0.4099], ["Er", "2i", 0.2419, 0.7376, 0.7953], ["Se", "2i", 0.0733, 0.2235, 0.8027], ["Se", "2i", 0.3531, 0.2514, 0.0343], ["Se", "2i", 0.3869, 0.7624, 0.4105], ["O", "2i", 0.0176, 0.5941, 0.3498], ["O", "2i", 0.0919, 0.2886, 0.1513], ["O", "2i", 0.1387, 0.0572, 0.694], ["O", "2i", 0.15, 0.7938, 0.0501], ["O", "2i", 0.1559, 0.7497, 0.5604], ["O", "2i", 0.3294, 0.4378, 0.8809], ["O", "2i", 0.3427, 0.9904, 0.3461], ["O", "2i", 0.4327, 0.3085, 0.1679], ["O", "2i", 0.4651, 0.2936, 0.4486]], "relaxed_in": "r²SCAN", "starting_structure": "a measured one from the Crystallography Open Database"}, "values": {"mean_charges_e": {"Er": 2.3, "Se": 2.09, "O": -1.21}, "charges_of_unlike_sites_e": {"Se1": 2.05, "Se2": 2.11, "Se3": 2.11, "O1": -1.22, "O2": -1.22, "O3": -1.22, "O4": -1.17, "O5": -1.23, "O6": -1.2, "O7": -1.19, "O8": -1.21, "O9": -1.23}, "mean_basin_volumes_Å3": {"Er": 12.6, "Se": 15.8, "O": 15.1}}, "ground_state": {"method": "r²SCAN", "program": "our DFT code", "energy_above_hull_meV_per_atom": 0, "magnetic_order_without_4f_moments": "none"}, "run_times": {"this_property": ["Our DFT code, r²SCAN single point with Bader charges (28 atoms, 96 k-points): 31 s on 16 vCPUs (AMD EPYC)."]}}